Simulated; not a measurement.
{"reaction": "TiI(NMe2)3 → TiI(NMe2)2 + NMe2", "what": "Loss of NMe2 from tris(dimethylamido)iodotitanium as a radical, in the gas", "ligands": {"NMe2": "dimethylamido"}, "about": "Each species is calculated as one uncharged molecule in vacuum, in its lowest form found, whatever its form in a real solid, liquid or vapour. Molecules are chosen to fill series, and some have never been made.", "series": ["Loss of NMe2 from MI(NMe2)3 as a radical, in the gas", "Loss of X from TiIX3 as a radical, in the gas", "Loss of NMe2 from Ti(NMe2)3Z as a radical, in the gas"], "method": {"program": "The DFT code, in Gaussian basis sets, with all electrons and scalar relativity (X2C).", "structures": "Shapes, conformers and spins were searched with the learned potential OrbMol-v2. The lowest few of each spin were then relaxed in PBE0-D3(BJ), which also gave the harmonic vibrations. That used x2c-TZVPPall on C and H, and the energies' basis on other atoms.", "energies": "Single points on those structures, each with a search for lower electronic states, in x2c-TZVPPall (quadruple zeta from K on) with added diffuse functions, and with no counterpoise correction. Open shells are unrestricted, and so is a singlet where that lowers it. Each species has the spin that is lowest in ωB97M-V, which is the main method. ωB97M(2) is a double hybrid. Its second-order term can fail badly for a partly filled d shell, above all in the first row.", "CCSD(T)": "On restricted Hartree–Fock orbitals, in x2c-TZVPPall, plus MP2's change on going to x2c-QZVPPall with added diffuse functions. Hf to Hg instead have cc-pwCVTZ-PP and cc-pwCVQZ-PP, with core potentials. The valence is correlated, with any shells just under it, and the rest is frozen. It isn't extrapolated to a complete basis.", "thermal_terms": "An ideal gas at 1 bar, of rigid rotors with PBE0-D3(BJ)'s unscaled harmonic vibrations. The entropy of modes under about 100 cm⁻¹ is damped by Grimme's formula. Only one conformer counts, so entropies and free energies of floppy molecules are rough. All the methods share these terms, and the spin–orbit shift.", "charges_and_bond_orders": "Intrinsic charges and spin populations come from the DFT code's own form of intrinsic atomic orbitals, and bond orders are Wiberg–Mayer indices in similar orbitals.", "spin_orbit_coupling": "Its shift is that of self-consistent two-component PBE0, in a triple-zeta basis with spin–orbit core potentials on heavy atoms. A light degenerate radical has its first-order lowering instead, and a free F, Cl or Br atom has its hydride's shift plus that lowering (an atom's from the DFT code's built-in PBE atom)."}, "check_against_measurements": "This reaction counts as unchecked, as the check had too few cases like it. On 30 measured transition metals' bond enthalpies (nearly all to F, Cl or methyl, and none of them to Zr or Hf), ωB97M-V is off by a mean of 18 kJ/mol (4.8%), and passes the marks that were set beforehand.", "check_of_the_search": "Of 139 random reactions that were searched again, with 2.5 times the effort and other random starts, 0 of 263 species and 2 of 32 saddles came out over 4 kJ/mol lower. The largest fall in a barrier was 41 kJ/mol (13%). The reaction enthalpies moved by a mean of 0.1 kJ/mol (0.04%). That leaves out 1 whose repeat hadn't ended.", "doubts": ["Some of these results are doubtful; see the notes after them."], "products_less_reactants": {"enthalpy_at_298_K_kJ_per_mol": {"ωB97M-V": 316.6, "PBE0-D3(BJ)": 319.6, "r²SCAN-D4": 332.7, "ωB97M(2)": 352.8, "CCSD(T)": 360.4}, "agreement": "The 5 values agree on its sign. They span 44 kJ/mol, or 14% of ωB97M-V's.", "its_parts_kJ_per_mol": {"ωB97M-V electronic energy": 328.1, "spin–orbit shift": 0.1, "PBE0-D3(BJ) zero-point energy": -14.3, "heating to 298 K": 2.8}, "PBE0-D3(BJ)_entropy_at_298_K_J_per_mol_K": 215, "ωB97M-V_Gibbs_energy_at_1_bar_kJ_per_mol": {"298 K": 253, "500 K": 209, "700 K": 167}, "D3(BJ)_dispersion's_part_of_PBE0's_value_kJ_per_mol": 25.2}, "the_broken_bond_in_PBE0-D3(BJ)": {"ligand": "NMe2", "distances_Å": {"Ti–N": 1.868}, "bond_order": 1.08, "relaxed_force_constant_N_per_m": 339, "ligand's_intrinsic_charge_e": -0.23, "ligand's_Bader_charge_e": -0.45, "electronic_energy_to_part_the_unrelaxed_fragments_kJ_per_mol": 358, "their_relaxation_afterwards_kJ_per_mol": {"the rest": -25, "the ligand": -2}}, "ceilings_on_the_rate": {"method": "A rough ceiling, as no path was searched: the equilibrium constant, times the rate at which the two products would rejoin if every collision of hard spheres 5 Å across did so, and at most kT/h. A barrier to rejoining, a change of spin or the need to line up makes the real rate lower, perhaps by powers of ten. It's the forward rate alone, in the high-pressure limit, so a small molecule at a reactor's pressure can be far slower, and a surface far faster. The rates aren't checked against measurements, and an error of 10 kJ/mol changes one 8-fold at 300 °C. The methods share their entropies, whose error can be tenfold too, and isn't in the spread.", "200 °C": {"log10_of_the_rate_per_s": {"ωB97M-V": -14.0, "PBE0-D3(BJ)": -14.3, "r²SCAN-D4": -15.7, "ωB97M(2)": -17.9, "CCSD(T)": -18.8}, "spread_across_methods_in_powers_of_ten": 4.8, "in_ωB97M-V": {"set_by": "the products' parting", "ΔH_kJ_per_mol": 315, "log10_of_the_prefactor_of_exp(−ΔH/RT)_per_s": 20.8}}, "300 °C": {"log10_of_the_rate_per_s": {"ωB97M-V": -7.9, "PBE0-D3(BJ)": -8.2, "r²SCAN-D4": -9.4, "ωB97M(2)": -11.2, "CCSD(T)": -11.9}, "spread_across_methods_in_powers_of_ten": 4.0, "in_ωB97M-V": {"set_by": "the products' parting", "ΔH_kJ_per_mol": 314, "log10_of_the_prefactor_of_exp(−ΔH/RT)_per_s": 20.7}}, "400 °C": {"log10_of_the_rate_per_s": {"ωB97M-V": -3.7, "PBE0-D3(BJ)": -3.9, "r²SCAN-D4": -4.9, "ωB97M(2)": -6.5, "CCSD(T)": -7.1}, "spread_across_methods_in_powers_of_ten": 3.4, "in_ωB97M-V": {"set_by": "the products' parting", "ΔH_kJ_per_mol": 313, "log10_of_the_prefactor_of_exp(−ΔH/RT)_per_s": 20.6}}}, "species": [{"species": "TiI(NMe2)3", "name": "tris(dimethylamido)iodotitanium", "formula": "C6H18IN3Ti", "spin": "singlet", "starts_relaxed": {"by the learned potential": 32, "by DFT, until clearly higher": 1}, "in_PBE0-D3(BJ)": {"bonds_to_the_centre": [{"ligand": "I", "count": 1, "distances_Å": {"Ti–I": 2.66}, "bond_order": 0.75, "relaxed_force_constant_N_per_m": 123, "ligand's_intrinsic_charge_e": -0.5}, {"ligand": "NMe2", "count": 3, "distances_Å": {"Ti–N": 1.868}, "bond_order": 1.08, "relaxed_force_constant_N_per_m": 339, "ligand's_intrinsic_charge_e": -0.23}], "angles_degrees": {"I–Ti–N": [111], "N–Ti–N": [108]}, "centre's_charge_e": {"intrinsic": 1.19, "Bader": 2.02}, "dipole_moment_D": 4.21, "highest_filled_level_eV": -6.49, "orbital_gap_eV": 5.51, "zero_point_energy_kJ_per_mol": 647.0, "entropy_at_298_K_J_per_mol_K": 555, "strongest_harmonic_infrared_bands_[cm⁻¹,km/mol]": [[615, 145], [985, 352], [1300, 141], [2986, 544], [3029, 151]], "atoms_Å": "Ti 0.000 0.000 0.000; I -2.216 1.323 0.644; C -0.209 -2.646 -1.462; N -0.377 -1.803 -0.311; C -1.034 -2.463 0.794; H 0.397 -3.529 -1.221; H 0.294 -2.102 -2.262; H -1.175 -3.005 -1.841; H -2.039 -2.805 0.517; H -0.459 -3.332 1.141; H -1.151 -1.780 1.642; C 1.586 1.461 1.764; N 1.254 0.108 1.381; C 1.897 -0.890 2.189; H 1.290 1.669 2.799; H 2.664 1.650 1.671; H 1.064 2.186 1.129; H 1.615 -1.889 1.856; H 1.622 -0.786 3.248; H 2.990 -0.807 2.126; C -0.128 0.747 -2.682; N 0.766 0.714 -1.547; C 2.048 1.308 -1.810; H -0.328 1.777 -3.005; H 0.288 0.195 -3.535; H -1.094 0.297 -2.430; H 2.564 0.789 -2.629; H 1.949 2.362 -2.102; H 2.682 1.253 -0.925"}}, {"species": "TiI(NMe2)2", "name": "bis(dimethylamido)iodotitanium", "formula": "C4H12IN2Ti", "spin": "doublet", "⟨S²⟩_in_ωB97M-V": 0.755, "starts_relaxed": {"by the learned potential": 32, "by DFT, until clearly higher": 1}, "in_PBE0-D3(BJ)": {"bonds_to_the_centre": [{"ligand": "I", "count": 1, "distances_Å": {"Ti–I": 2.638}, "bond_order": 0.83, "relaxed_force_constant_N_per_m": 126, "ligand's_intrinsic_charge_e": -0.49}, {"ligand": "NMe2", "count": 2, "distances_Å": {"Ti–N": 1.886}, "bond_order": 1.03, "relaxed_force_constant_N_per_m": 319, "ligand's_intrinsic_charge_e": -0.3}], "angles_degrees": {"I–Ti–N": [120], "N–Ti–N": [119]}, "centre's_charge_e": {"intrinsic": 1.09, "Bader": 1.7}, "centre's_intrinsic_spin_population": 1.13, "dipole_moment_D": 3.9, "highest_filled_level_eV": -5.6, "orbital_gap_eV": 4.24, "zero_point_energy_kJ_per_mol": 429.9, "entropy_at_298_K_J_per_mol_K": 491, "strongest_harmonic_infrared_bands_[cm⁻¹,km/mol]": [[610, 105], [987, 234], [1295, 93], [2985, 383], [3028, 122]], "atoms_Å": "Ti 0.000 0.000 0.000; I -1.928 -0.895 1.562; C 0.842 2.172 1.747; N 0.905 1.600 0.422; C 1.676 2.400 -0.495; H 1.843 2.262 2.189; H 0.391 3.174 1.729; H 0.237 1.549 2.411; H 1.657 1.975 -1.501; H 1.274 3.419 -0.563; H 2.725 2.479 -0.180; C -0.393 -1.943 -2.139; N 0.481 -0.951 -1.555; C 1.733 -0.828 -2.258; H -1.324 -2.020 -1.572; H -0.650 -1.686 -3.175; H 0.076 -2.935 -2.146; H 1.585 -0.489 -3.292; H 2.395 -0.116 -1.761; H 2.259 -1.791 -2.298"}}, {"species": "NMe2", "name": "dimethylaminyl radical", "formula": "C2H6N", "smiles": "C[N]C", "spin": "doublet", "⟨S²⟩_in_ωB97M-V": 0.754}], "notes_on_the_results": {"doubts": ["ωB97M-V's reaction energy is 44 kJ/mol below CCSD(T)'s 372 (both electronic), so the main value is unsure."]}, "run_times": ["search over shapes, conformers and spins, with the learned potential OrbMol-v2, 3 runs (9 to 29 atoms): 11 to 292 s each on 4 vCPUs (AMD EPYC).", "PBE0-D3(BJ) relaxations and vibrations, in the DFT code (29 atoms): 418 s on 16 vCPUs (AMD EPYC).", "single points in four functionals, with PBE0's charges and bond orders, in the DFT code (29 atoms): 225 s on 16 vCPUs (AMD EPYC).", "PBE0-D3(BJ) relaxations and vibrations, in the DFT code (20 atoms): 946 s on 8 vCPUs (AMD EPYC).", "single points in four functionals, with PBE0's charges and bond orders, in the DFT code (20 atoms): 526 s on 8 vCPUs (AMD EPYC).", "PBE0-D3(BJ) relaxations and vibrations, in the DFT code (9 atoms): 16 s on 4 vCPUs (AMD EPYC).", "single points in four functionals, with PBE0's charges and bond orders, in the DFT code (9 atoms): 31 s on 4 vCPUs (AMD EPYC).", "PBE0 single points without and with spin–orbit coupling, in the DFT code, 2 runs (20 to 29 atoms): 74 to 193 s each on 8 vCPUs (AMD EPYC).", "CCSD(T) in a triple-zeta basis, and MP2 in a quadruple-zeta one, in the DFT code, 2 runs (20 to 29 atoms): 66 to 106 s each on one H200.", "PBE0 single points without and with spin–orbit coupling, in the DFT code (9 atoms): 23 s on 4 vCPUs (AMD EPYC).", "CCSD(T) in a triple-zeta basis, and MP2 in a quadruple-zeta one, in the DFT code (9 atoms): 28 s on 8 vCPUs (AMD EPYC).", "PBE0-D3(BJ) single points of the two unrelaxed fragments, in the DFT code (20 atoms): 39 s on 8 vCPUs (AMD EPYC)."]}